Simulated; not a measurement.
{"pair": "Ag–Ta", "atomic_numbers": [47, 73], "series": ["Short-range repulsion between Ag and another atom", "Short-range repulsion between Ta and another atom"], "about": "The energy of two neutral atoms as they're pushed together, over that of the separate atoms in the same method. It sets how an ion scatters and slows in plasma etching, sputtering and implantation. Each value is that of the lowest electronic state found with the nuclei at rest. A real collision can be too fast to stay in that state, and can eject electrons, and in a solid the neighbours change the last few eV.", "method": "All-electron calculations in PySCF, spin-unrestricted, with scalar relativity (spin-free X2C), Gaussian nuclei, density fitting and no spin–orbit coupling. The basis is Dyall's uncontracted all-electron triple-zeta one, to which we added even-tempered diffuse functions, and d and f functions in its gaps. It has no counterpoise correction. Of the functionals, r²SCAN is the main one, and only ωB97M-V has a term for dispersion.", "search": "At each distance r²SCAN searched the spins and the numbers of filled σ, π, δ and φ orbitals, in the like double-zeta basis, with real orbitals and the symmetry C2v. It moved one electron at a time, tried the neighbouring distances' configurations and orbitals, and tried opposite spins on the two atoms. The other methods ranked up to twelve of its configurations within 2 eV of its lowest, in that basis. Its own lowest few and each of theirs were then run in the triple-zeta basis, where each method gives its lowest. They all start from r²SCAN's orbitals, so they can miss a state that it puts higher or lacks, as where Hartree–Fock would part the two spins further, or slide into another of the same symmetry. No solution's stability was tested, so one may be a saddle point, and too high. For each free atom, up to eight within 2 eV were run in every method. A d-block atom was also run from every high-spin filling of its s and d orbitals, and of their hybrids. Under about 100 eV, Hartree–Fock then made a like search of its own for the pair, and gives the lower of its two results. MP2 and CCSD(T) weren't run on that search's states.", "correlated_methods": "CCSD(T) is unrestricted MP2 in the triple-zeta basis, plus the difference between CCSD(T) and MP2 in the double-zeta one, without its highest empty orbitals. For the pair it's the lowest over the configurations that are lowest in r²SCAN, ωB97M-V or MP2. A run with an amplitude over 0.6 has broken down, and isn't counted, for the pair or for an atom. CCSD(T) also needs the same Hartree–Fock determinant in both bases. So under 100 eV it isn't given where a jump in the difference between their MP2 correlation energies suggests otherwise, as at about 0.2% of points. MP2 and CCSD(T) correlate the outer 46 of the 120 electrons, and are given only at distances where a gap still lies between those and the rest. In MP2 tests of four heavy pairs that freeze shallow shells, that raised the repulsion by up to 4% at 20 to 110 eV, and by up to 16% at a few eV.", "formulas": "ZBL, Kr–C and Molière aren't calculations of this pair. They're the general screened Coulomb formulas that simulators of sputtering and implantation use, with the last two on Firsov's screening length, as in SDTrimSP's manual (Mutzke et al., report IPP 2019-02).", "numerical_checks": "A sample of 89 pairs was searched again, about twice as widely. Atoms with open d shells are the hardest to search, and there is one such atom in 39 of those pairs, and two in 14. Of the sample's 1845 distances, the second search was over 0.05 eV lower at 5 (at worst by 0.08 eV, for Mg–La at 2.2 Å, or 4% of its energy of 2.11 eV), and the first at 4 (at worst by 0.12 eV, for Br–Zr at 2 Å, or 7.1% of its energy of -1.67 eV). At 24 test geometries of 12 pairs, a much finer grid, exact integrals on the same density, and dropping fewer nearly dependent functions each moved r²SCAN's repulsion by at most 0.004 eV, and at most 0.7%.", "lab_check": "This sort of pair hasn't been checked against measurements, which we have only for pairs of noble gases. Pairs of noble gases missed our check against 26 curves of 14 pairs, which were fitted to the scattering of fast beams between 1954 and 1974, and mostly come from one review (Leonas, Sov. Phys. Usp. 15, 266 (1973)). At the middles of those curves, from 0.4 to 78 eV, r²SCAN's closest approach is off by a mean 5.4% (the mark was 5%, the signed mean is +3.7% and the worst 13%), CCSD(T)'s by 5.4% and the ZBL formula's by 9.7%. In its changes between pairs, of a mean 0.61 Å, r²SCAN is off by 21% (the mark was a third), with the right sign in 219 of the 222 over 0.1 Å.", "doubts": ["All the methods lack spin–orbit coupling, which is strong in Ta. In rough tests of six pairs with W, Pt, Pb or Bi (smeared r²SCAN without spin, in the double-zeta basis), it raised the repulsion by 8 to 48% at 2 to 5 eV, and moved it by up to 5% near 35 eV, and by at most 0.6% over 200 eV. So the last few eV are probably too low, and the free atom's spin needn't be the real one's."], "free_atoms_in_r²SCAN": {"Ag": {"spin": 1, "highest_filled_level_eV": -4.94}, "Ta": {"spin": 3, "highest_filled_level_eV": -4.72}}, "energies_eV": [{"distance_Å": 0.4, "r²SCAN": 7708.4, "LDA": 7689.3, "PBE0": 7703.7, "ωB97M-V": 7708.7, "Hartree–Fock": 7713.7, "MP2": 7710.3, "CCSD(T)": 7711.7, "ZBL": 8453.3, "Kr–C": 7451.1, "Molière": 8975.8}, {"distance_Å": 0.45, "r²SCAN": 5326.3, "LDA": 5311.6, "PBE0": 5322.8, "ωB97M-V": 5326.7, "Hartree–Fock": 5328.5, "MP2": 5324.0, "CCSD(T)": 5325.8, "ZBL": 5964.1, "Kr–C": 5195.6, "Molière": 6505.0}, {"distance_Å": 0.5, "r²SCAN": 3755.4, "LDA": 3743.8, "PBE0": 3753.2, "ωB97M-V": 3756.4, "Hartree–Fock": 3757.5, "MP2": 3751.1, "CCSD(T)": 3753.5, "ZBL": 4304.5, "Kr–C": 3704.9, "Molière": 4786.1}, {"distance_Å": 0.6, "r²SCAN": 2016.8, "LDA": 2008.6, "PBE0": 2015.7, "ωB97M-V": 2018.4, "Hartree–Fock": 2019.1, "MP2": 2012.3, "CCSD(T)": 2015.1, "ZBL": 2363.6, "Kr–C": 1986.4, "Molière": 2675.6}, {"distance_Å": 0.7, "r²SCAN": 1150.7, "LDA": 1144.5, "PBE0": 1150.4, "ωB97M-V": 1152.5, "Hartree–Fock": 1154.3, "MP2": 1146.7, "CCSD(T)": 1149.8, "ZBL": 1368.2, "Kr–C": 1123.2, "Molière": 1541.6}, {"distance_Å": 0.8, "r²SCAN": 670.0, "LDA": 665.1, "PBE0": 670.0, "ωB97M-V": 671.7, "Hartree–Fock": 674.4, "MP2": 666.2, "CCSD(T)": 669.4, "ZBL": 823.9, "Kr–C": 659.5, "Molière": 907.2}, {"distance_Å": 0.9, "r²SCAN": 397.9, "LDA": 394.3, "PBE0": 398.2, "ωB97M-V": 399.6, "Hartree–Fock": 401.9, "MP2": 394.8, "CCSD(T)": 397.6, "ZBL": 512.0, "Kr–C": 397.9, "Molière": 542.5}, {"distance_Å": 1.0, "r²SCAN": 242.5, "LDA": 239.6, "PBE0": 242.9, "ωB97M-V": 244.0, "Hartree–Fock": 246.0, "MP2": 240.2, "CCSD(T)": 242.5, "ZBL": 326.8, "Kr–C": 244.9, "Molière": 328.5}, {"distance_Å": 1.1, "r²SCAN": 151.2, "LDA": 148.7, "PBE0": 151.6, "ωB97M-V": 152.5, "Hartree–Fock": 154.4, "MP2": 149.4, "CCSD(T)": 151.4, "ZBL": 213.5, "Kr–C": 153.0, "Molière": 200.9}, {"distance_Å": 1.2, "r²SCAN": 95.62, "LDA": 93.27, "PBE0": 96.0, "ωB97M-V": 96.78, "Hartree–Fock": 98.77, "MP2": 94.0, "CCSD(T)": 95.96, "ZBL": 142.4, "Kr–C": 96.63, "Molière": 123.9}, {"distance_Å": 1.3, "r²SCAN": 60.7, "LDA": 58.52, "PBE0": 61.11, "ωB97M-V": 61.81, "Hartree–Fock": 64.06, "MP2": 59.31, "CCSD(T)": 61.17, "ZBL": 96.82, "Kr–C": 61.58, "Molière": 76.94}, {"distance_Å": 1.4, "r²SCAN": 38.61, "LDA": 36.59, "PBE0": 39.05, "ωB97M-V": 39.67, "Hartree–Fock": 42.24, "MP2": 37.36, "CCSD(T)": 39.15, "ZBL": 66.97, "Kr–C": 39.53, "Molière": 48.07}, {"distance_Å": 1.5, "r²SCAN": 24.5, "LDA": 22.65, "PBE0": 24.99, "ωB97M-V": 25.57, "Hartree–Fock": 28.2, "MP2": 23.47, "CCSD(T)": 25.11, "ZBL": 47.05, "Kr–C": 25.52, "Molière": 30.18}, {"distance_Å": 1.6, "r²SCAN": 15.4, "LDA": 13.72, "PBE0": 15.93, "ωB97M-V": 16.51, "Hartree–Fock": 19.12, "MP2": 14.64, "CCSD(T)": 16.11, "ZBL": 33.52, "Kr–C": 16.56, "Molière": 19.04}, {"distance_Å": 1.8, "r²SCAN": 5.543, "LDA": 4.222, "PBE0": 6.114, "ωB97M-V": 6.713, "Hartree–Fock": 8.96, "MP2": 5.369, "CCSD(T)": 6.375, "ZBL": 17.64, "Kr–C": 7.056, "Molière": 7.659}, {"distance_Å": 2.0, "r²SCAN": 1.225, "LDA": 0.194, "PBE0": 1.761, "ωB97M-V": 2.306, "Hartree–Fock": 4.151, "MP2": 1.268, "CCSD(T)": 2.005, "ZBL": 9.642, "Kr–C": 3.045, "Molière": 3.12}, {"distance_Å": 2.2, "r²SCAN": -0.735, "LDA": -1.511, "PBE0": -0.262, "ωB97M-V": 0.168, "Hartree–Fock": 1.671, "MP2": -0.578, "CCSD(T)": -0.123, "ZBL": 5.427, "Kr–C": 1.328, "Molière": 1.284}, {"distance_Å": 2.4, "r²SCAN": -1.511, "LDA": -2.125, "PBE0": -1.132, "ωB97M-V": -0.771, "Hartree–Fock": 0.425, "MP2": -1.338, "CCSD(T)": -0.967, "ZBL": 3.121, "Kr–C": 0.584, "Molière": 0.533}], "closest_approach": {"about": "The turning point of a head-on collision with that energy in the centre-of-mass frame, by interpolating each method's energies.", "values": [{"energy_eV": 1, "distance_Å": {"r²SCAN": 2.016, "LDA": 1.943, "PBE0": 2.058, "ωB97M-V": 2.103, "Hartree–Fock": 2.285, "MP2": 2.021, "CCSD(T)": 2.074, "ZBL": 2.829, "Kr–C": 2.269, "Molière": 2.257}, "formulas'_errors_in_%_of_r²SCAN's_distance": {"ZBL": 40.3, "Kr–C": 12.5, "Molière": 11.9}, "of_the_methods_but_Hartree–Fock": {"spread_in_%_of_r²SCAN's_distance": 7.9, "against_ZBL": "all stop the atoms closer together"}}, {"energy_eV": 3, "distance_Å": {"r²SCAN": 1.898, "LDA": 1.845, "PBE0": 1.926, "ωB97M-V": 1.957, "Hartree–Fock": 2.077, "MP2": 1.895, "CCSD(T)": 1.94, "ZBL": 2.415, "Kr–C": 2.004, "Molière": 2.009}, "formulas'_errors_in_%_of_r²SCAN's_distance": {"ZBL": 27.2, "Kr–C": 5.6, "Molière": 5.8}, "of_the_methods_but_Hartree–Fock": {"spread_in_%_of_r²SCAN's_distance": 5.9, "against_ZBL": "all stop the atoms closer together"}}, {"energy_eV": 10, "distance_Å": {"r²SCAN": 1.689, "LDA": 1.659, "PBE0": 1.7, "ωB97M-V": 1.713, "Hartree–Fock": 1.771, "MP2": 1.679, "CCSD(T)": 1.705, "ZBL": 1.988, "Kr–C": 1.718, "Molière": 1.741}, "formulas'_errors_in_%_of_r²SCAN's_distance": {"ZBL": 17.7, "Kr–C": 1.7, "Molière": 3.1}, "of_the_methods_but_Hartree–Fock": {"spread_in_%_of_r²SCAN's_distance": 3.2, "against_ZBL": "all stop the atoms closer together"}}, {"energy_eV": 30, "distance_Å": {"r²SCAN": 1.456, "LDA": 1.442, "PBE0": 1.459, "ωB97M-V": 1.464, "Hartree–Fock": 1.484, "MP2": 1.447, "CCSD(T)": 1.46, "ZBL": 1.634, "Kr–C": 1.463, "Molière": 1.501}, "formulas'_errors_in_%_of_r²SCAN's_distance": {"ZBL": 12.2, "Kr–C": 0.5, "Molière": 3.1}, "of_the_methods_but_Hartree–Fock": {"spread_in_%_of_r²SCAN's_distance": 1.5, "against_ZBL": "all stop the atoms closer together"}}, {"energy_eV": 100, "distance_Å": {"r²SCAN": 1.19, "LDA": 1.185, "PBE0": 1.191, "ωB97M-V": 1.193, "Hartree–Fock": 1.197, "MP2": 1.187, "CCSD(T)": 1.191, "ZBL": 1.291, "Kr–C": 1.192, "Molière": 1.245}, "formulas'_errors_in_%_of_r²SCAN's_distance": {"ZBL": 8.5, "Kr–C": 0.2, "Molière": 4.6}, "of_the_methods_but_Hartree–Fock": {"spread_in_%_of_r²SCAN's_distance": 0.6, "against_ZBL": "all stop the atoms closer together"}}, {"energy_eV": 300, "distance_Å": {"r²SCAN": 0.956, "LDA": 0.954, "PBE0": 0.957, "ωB97M-V": 0.958, "Hartree–Fock": 0.959, "MP2": 0.955, "CCSD(T)": 0.956, "ZBL": 1.02, "Kr–C": 0.958, "Molière": 1.018}, "formulas'_errors_in_%_of_r²SCAN's_distance": {"ZBL": 6.6, "Kr–C": 0.1, "Molière": 6.5}, "of_the_methods_but_Hartree–Fock": {"spread_in_%_of_r²SCAN's_distance": 0.3, "against_ZBL": "all stop the atoms closer together"}}, {"energy_eV": 1000, "distance_Å": {"r²SCAN": 0.726, "LDA": 0.725, "PBE0": 0.726, "ωB97M-V": 0.726, "Hartree–Fock": 0.726, "MP2": 0.725, "CCSD(T)": 0.725, "ZBL": 0.761, "Kr–C": 0.721, "Molière": 0.781}, "formulas'_errors_in_%_of_r²SCAN's_distance": {"ZBL": 4.9, "Kr–C": -0.6, "Molière": 7.7}, "of_the_methods_but_Hartree–Fock": {"spread_in_%_of_r²SCAN's_distance": 0.2, "against_ZBL": "all stop the atoms closer together"}}, {"energy_eV": 3000, "distance_Å": {"r²SCAN": 0.535, "LDA": 0.534, "PBE0": 0.534, "ωB97M-V": 0.535, "Hartree–Fock": 0.535, "MP2": 0.534, "CCSD(T)": 0.534, "ZBL": 0.559, "Kr–C": 0.533, "Molière": 0.58}, "formulas'_errors_in_%_of_r²SCAN's_distance": {"ZBL": 4.6, "Kr–C": -0.3, "Molière": 8.5}, "of_the_methods_but_Hartree–Fock": {"spread_in_%_of_r²SCAN's_distance": 0.1, "against_ZBL": "all stop the atoms closer together"}}]}, "momentum_transfer_cross_section": {"about": "The classical scattering integral of 1 − cos θ over the impact area, at that energy in the centre-of-mass frame, by our own quadrature. A calculated curve counts only where it's positive, so the pair's attraction is left out. The nuclear stopping is the energy that the moving atom loses to one at rest, integrated over the impact area, and so is that area times half its loss in a head-on collision. It's for the elements' mean masses, and leaves out electronic stopping.", "values": [{"energy_eV": 100, "area_Å²": {"r²SCAN": 5.06, "LDA": 5.01, "PBE0": 5.06, "ωB97M-V": 5.07, "Hartree–Fock": 5.12, "MP2": 5.01, "CCSD(T)": 5.06, "ZBL": 6.02, "Kr–C": 5.05, "Molière": 5.43}, "formulas'_errors_in_%_of_r²SCAN's_area": {"ZBL": 19.0, "Kr–C": -0.2, "Molière": 7.4}, "nuclear_stopping": {"Ag on Ta": {"energy_in_the_laboratory_eV": 160, "eV_Å²": {"r²SCAN": 378.0, "ZBL": 449.0}}, "Ta on Ag": {"energy_in_the_laboratory_eV": 268, "eV_Å²": {"r²SCAN": 634.0, "ZBL": 754.0}}}}, {"energy_eV": 300, "area_Å²": {"r²SCAN": 3.33, "LDA": 3.32, "PBE0": 3.34, "ωB97M-V": 3.34, "Hartree–Fock": 3.34, "MP2": 3.32, "CCSD(T)": 3.33, "ZBL": 3.82, "Kr–C": 3.34, "Molière": 3.72}, "formulas'_errors_in_%_of_r²SCAN's_area": {"ZBL": 14.4, "Kr–C": 0.1, "Molière": 11.6}, "nuclear_stopping": {"Ag on Ta": {"energy_in_the_laboratory_eV": 479, "eV_Å²": {"r²SCAN": 747.0, "ZBL": 855.0}}, "Ta on Ag": {"energy_in_the_laboratory_eV": 803, "eV_Å²": {"r²SCAN": 1250.0, "ZBL": 1430.0}}}}, {"energy_eV": 1000, "area_Å²": {"r²SCAN": 1.97, "LDA": 1.97, "PBE0": 1.97, "ωB97M-V": 1.97, "Hartree–Fock": 1.98, "MP2": 1.97, "CCSD(T)": 1.97, "ZBL": 2.19, "Kr–C": 1.96, "Molière": 2.27}, "formulas'_errors_in_%_of_r²SCAN's_area": {"ZBL": 10.8, "Kr–C": -0.7, "Molière": 15.2}, "nuclear_stopping": {"Ag on Ta": {"energy_in_the_laboratory_eV": 1596, "eV_Å²": {"r²SCAN": 1470.0, "ZBL": 1630.0}}, "Ta on Ag": {"energy_in_the_laboratory_eV": 2677, "eV_Å²": {"r²SCAN": 2470.0, "ZBL": 2740.0}}}}, {"energy_eV": 3000, "area_Å²": {"r²SCAN": 1.12, "LDA": 1.12, "PBE0": 1.12, "ωB97M-V": 1.12, "Hartree–Fock": 1.12, "MP2": 1.12, "CCSD(T)": 1.12, "ZBL": 1.22, "Kr–C": 1.11, "Molière": 1.31}, "formulas'_errors_in_%_of_r²SCAN's_area": {"ZBL": 9.3, "Kr–C": -1.0, "Molière": 17.4}, "nuclear_stopping": {"Ag on Ta": {"energy_in_the_laboratory_eV": 4788, "eV_Å²": {"r²SCAN": 2510.0, "ZBL": 2740.0}}, "Ta on Ag": {"energy_in_the_laboratory_eV": 8032, "eV_Å²": {"r²SCAN": 4210.0, "ZBL": 4600.0}}}}]}, "electronic_states": {"about": "In r²SCAN. The screening is the energy as a share of the bare nuclei's repulsion. The spin is the excess of electrons with one spin over those with the other, or 2S. Where S² is well over S(S + 1), the determinant mixes several spin states, and its spin needn't be the true ground state's. Other methods' spins are given where their lowest configuration's differs. A dipole is positive if the second atom's end is. The next configuration's energy is over the lowest's, and is given only where one that was run lies within 1 eV. It has to differ in its numbers of σ, π, δ or φ electrons, or of doubly filled orbitals.", "values": [{"distance_Å": 0.4, "screening": 0.0624, "electrons": "42 σ, 50 π, 24 δ, 4 φ", "spin": 4, "S²": 6.01, "highest_filled_level_eV": -4.76, "dipole_D": 0.01, "starts_tried": 27}, {"distance_Å": 0.45, "screening": 0.0485, "electrons": "43 σ, 50 π, 23 δ, 4 φ", "spin": 4, "S²": 6.01, "highest_filled_level_eV": -4.23, "dipole_D": 0.65, "next_configuration_eV": 0.5, "starts_tried": 31}, {"distance_Å": 0.5, "screening": 0.038, "electrons": "43 σ, 50 π, 23 δ, 4 φ", "spin": 4, "S²": 6.01, "highest_filled_level_eV": -3.42, "dipole_D": 1.52, "next_configuration_eV": 0.51, "starts_tried": 33}, {"distance_Å": 0.6, "screening": 0.0245, "electrons": "44 σ, 50 π, 22 δ, 4 φ", "spin": 6, "S²": 12.0, "highest_filled_level_eV": -4.18, "dipole_D": -0.07, "next_configuration_eV": 0.66, "starts_tried": 20}, {"distance_Å": 0.7, "screening": 0.0163, "electrons": "44 σ, 50 π, 22 δ, 4 φ", "spin": 6, "S²": 12.0, "highest_filled_level_eV": -4.17, "dipole_D": -0.88, "spin_in_other_methods": {"LDA": 4, "ωB97M-V": 4, "CCSD(T)": 4}, "next_configuration_eV": 0.22, "starts_tried": 21}, {"distance_Å": 0.8, "screening": 0.0108, "electrons": "44 σ, 50 π, 22 δ, 4 φ", "spin": 4, "S²": 6.04, "highest_filled_level_eV": -4.49, "dipole_D": 3.5, "next_configuration_eV": 0.66, "starts_tried": 23}, {"distance_Å": 0.9, "screening": 0.00725, "electrons": "44 σ, 50 π, 22 δ, 4 φ", "spin": 4, "S²": 6.04, "highest_filled_level_eV": -4.44, "dipole_D": 3.47, "next_configuration_eV": 0.9, "starts_tried": 22}, {"distance_Å": 1.0, "screening": 0.00491, "electrons": "44 σ, 50 π, 22 δ, 4 φ", "spin": 4, "S²": 6.05, "highest_filled_level_eV": -4.56, "dipole_D": 3.54, "next_configuration_eV": 0.67, "starts_tried": 23}, {"distance_Å": 1.1, "screening": 0.00337, "electrons": "44 σ, 50 π, 22 δ, 4 φ", "spin": 4, "S²": 6.05, "highest_filled_level_eV": -4.41, "dipole_D": 3.6, "next_configuration_eV": 0.32, "starts_tried": 22}, {"distance_Å": 1.2, "screening": 0.00232, "electrons": "45 σ, 49 π, 22 δ, 4 φ", "spin": 4, "S²": 6.01, "highest_filled_level_eV": -4.45, "dipole_D": 1.71, "spin_in_other_methods": {"Hartree–Fock": 6}, "next_configuration_eV": 0.04, "starts_tried": 23}, {"distance_Å": 1.3, "screening": 0.0016, "electrons": "45 σ, 49 π, 22 δ, 4 φ", "spin": 4, "S²": 6.01, "highest_filled_level_eV": -4.18, "dipole_D": 2.07, "spin_in_other_methods": {"Hartree–Fock": 6}, "next_configuration_eV": 0.35, "starts_tried": 21}, {"distance_Å": 1.4, "screening": 0.00109, "electrons": "45 σ, 49 π, 22 δ, 4 φ", "spin": 4, "S²": 6.01, "highest_filled_level_eV": -3.95, "dipole_D": 2.34, "next_configuration_eV": 0.57, "starts_tried": 21}, {"distance_Å": 1.5, "screening": 0.000744, "electrons": "45 σ, 49 π, 22 δ, 4 φ", "spin": 4, "S²": 6.02, "highest_filled_level_eV": -3.77, "dipole_D": 2.43, "next_configuration_eV": 0.54, "starts_tried": 22}, {"distance_Å": 1.6, "screening": 0.000499, "electrons": "45 σ, 49 π, 22 δ, 4 φ", "spin": 4, "S²": 6.02, "highest_filled_level_eV": -3.7, "dipole_D": 2.21, "next_configuration_eV": 0.53, "starts_tried": 17}, {"distance_Å": 1.8, "screening": 0.000202, "electrons": "45 σ, 49 π, 22 δ, 4 φ", "spin": 4, "S²": 6.02, "highest_filled_level_eV": -3.8, "dipole_D": 1.62, "next_configuration_eV": 0.18, "starts_tried": 21}, {"distance_Å": 2.0, "screening": 4.96e-05, "electrons": "45 σ, 50 π, 21 δ, 4 φ", "spin": 4, "S²": 6.02, "highest_filled_level_eV": -4.08, "dipole_D": 1.43, "next_configuration_eV": 0.0, "starts_tried": 23}, {"distance_Å": 2.2, "screening": -3.27e-05, "electrons": "45 σ, 50 π, 21 δ, 4 φ", "spin": 4, "S²": 6.02, "highest_filled_level_eV": -4.13, "dipole_D": 1.16, "next_configuration_eV": 0.07, "starts_tried": 24}, {"distance_Å": 2.4, "screening": -7.34e-05, "electrons": "45 σ, 50 π, 21 δ, 4 φ", "spin": 4, "S²": 6.02, "highest_filled_level_eV": -4.19, "dipole_D": 1.03, "next_configuration_eV": 0.08, "starts_tried": 20}]}, "convergence_with_the_basis": [{"distance_Å": 0.5, "r²SCAN_eV": {"double_zeta": 3789.7, "triple_zeta": 3755.4, "quadruple_zeta": 3745.9}, "triple_over_quadruple_in_%": 0.3}, {"distance_Å": 1.0, "r²SCAN_eV": {"double_zeta": 248.3, "triple_zeta": 242.5, "quadruple_zeta": 240.7}, "triple_over_quadruple_in_%": 0.8}, {"distance_Å": 1.5, "r²SCAN_eV": {"double_zeta": 25.01, "triple_zeta": 24.5, "quadruple_zeta": 24.23}, "triple_over_quadruple_in_%": 1.1}, {"distance_Å": 1.8, "r²SCAN_eV": {"double_zeta": 5.706, "triple_zeta": 5.543, "quadruple_zeta": 5.471}, "triple_over_quadruple_in_%": 1.3}], "against_VASP": {"about": "How close VASP's PAW files can come. These are other runs than those above: r²SCAN without spin and with Fermi smearing of 0.3 eV, for the pair and its atoms, so that both codes treat spin and occupations alike. The values are free energies. VASP had its PBE-made files, a cubic box of 11 Å and the stated cutoff. Its error is against PySCF with all electrons, and includes those of its frozen cores, its overlapping spheres, its cutoff and its box, and that of PySCF's basis. The box's reached 3.5% in tests with Cs, at 3 eV. VASP's error is given as a percentage only where the all-electron repulsion is over 3 eV. A null is a run that didn't converge or finish, as VASP's may not where its spheres overlap far.", "values": [{"distance_Å": 1.1, "all_electrons_eV": 150.7, "VASP_eV": {"Ag and Ta at 400 eV": 47.52, "Ag_pv and Ta_pv at 400 eV": 174.1, "Ag_sv_GW and Ta_sv_GW at 900 eV": 164.2}, "error_in_%": {"Ag and Ta at 400 eV": -68.5, "Ag_pv and Ta_pv at 400 eV": 15.5, "Ag_sv_GW and Ta_sv_GW at 900 eV": 8.9}}, {"distance_Å": 1.2, "all_electrons_eV": 95.0, "VASP_eV": {"Ag and Ta at 400 eV": 32.14, "Ag_pv and Ta_pv at 400 eV": 110.3, "Ag_sv_GW and Ta_sv_GW at 900 eV": 102.2}, "error_in_%": {"Ag and Ta at 400 eV": -66.2, "Ag_pv and Ta_pv at 400 eV": 16.1, "Ag_sv_GW and Ta_sv_GW at 900 eV": 7.5}}, {"distance_Å": 1.3, "all_electrons_eV": 60.15, "VASP_eV": {"Ag and Ta at 400 eV": 22.86, "Ag_pv and Ta_pv at 400 eV": 68.94, "Ag_sv_GW and Ta_sv_GW at 900 eV": 63.4}, "error_in_%": {"Ag and Ta at 400 eV": -62.0, "Ag_pv and Ta_pv at 400 eV": 14.6, "Ag_sv_GW and Ta_sv_GW at 900 eV": 5.4}}, {"distance_Å": 1.4, "all_electrons_eV": 38.06, "VASP_eV": {"Ag and Ta at 400 eV": 16.6, "Ag_pv and Ta_pv at 400 eV": 42.71, "Ag_sv_GW and Ta_sv_GW at 900 eV": 39.4}, "error_in_%": {"Ag and Ta at 400 eV": -56.4, "Ag_pv and Ta_pv at 400 eV": 12.2, "Ag_sv_GW and Ta_sv_GW at 900 eV": 3.5}}, {"distance_Å": 1.5, "all_electrons_eV": 23.98, "VASP_eV": {"Ag and Ta at 400 eV": 11.84, "Ag_pv and Ta_pv at 400 eV": 26.32, "Ag_sv_GW and Ta_sv_GW at 900 eV": 24.53}, "error_in_%": {"Ag and Ta at 400 eV": -50.6, "Ag_pv and Ta_pv at 400 eV": 9.8, "Ag_sv_GW and Ta_sv_GW at 900 eV": 2.3}}, {"distance_Å": 1.6, "all_electrons_eV": 14.94, "VASP_eV": {"Ag and Ta at 400 eV": 8.172, "Ag_pv and Ta_pv at 400 eV": 16.11, "Ag_sv_GW and Ta_sv_GW at 900 eV": 15.19}, "error_in_%": {"Ag and Ta at 400 eV": -45.3, "Ag_pv and Ta_pv at 400 eV": 7.8, "Ag_sv_GW and Ta_sv_GW at 900 eV": 1.7}}, {"distance_Å": 1.8, "all_electrons_eV": 5.198, "VASP_eV": {"Ag and Ta at 400 eV": 3.199, "Ag_pv and Ta_pv at 400 eV": 5.516, "Ag_sv_GW and Ta_sv_GW at 900 eV": 5.251}, "error_in_%": {"Ag and Ta at 400 eV": -38.5, "Ag_pv and Ta_pv at 400 eV": 6.1, "Ag_sv_GW and Ta_sv_GW at 900 eV": 1.0}}, {"distance_Å": 2.0, "all_electrons_eV": 0.928, "VASP_eV": {"Ag and Ta at 400 eV": 0.381, "Ag_pv and Ta_pv at 400 eV": 1.016, "Ag_sv_GW and Ta_sv_GW at 900 eV": 0.924}}, {"distance_Å": 2.2, "all_electrons_eV": -0.91, "VASP_eV": {"Ag and Ta at 400 eV": -1.058, "Ag_pv and Ta_pv at 400 eV": -0.889, "Ag_sv_GW and Ta_sv_GW at 900 eV": -0.916}}, {"distance_Å": 2.4, "all_electrons_eV": -1.604, "VASP_eV": {"Ag and Ta at 400 eV": -1.647, "Ag_pv and Ta_pv at 400 eV": -1.593, "Ag_sv_GW and Ta_sv_GW at 900 eV": -1.6}}]}, "run_times": ["a free atom's levels in PySCF, in r²SCAN and then Hartree–Fock, to choose its frozen core, 2 runs (1 atoms): 4 to 37 s each on 16 vCPUs (AMD EPYC).", "all-electron runs of a free atom in PySCF: a search of its configurations in r²SCAN, and then LDA, PBE0, ωB97M-V, Hartree–Fock, MP2 and CCSD(T), 2 runs (1 atoms): 135 to 904 s each on 16 vCPUs (AMD EPYC).", "all-electron runs of the pair at each distance in PySCF: a search of its configurations in r²SCAN, and then LDA, PBE0, ωB97M-V, Hartree–Fock, MP2 and CCSD(T) (2 atoms): 25,551 s on 32 vCPUs (AMD EPYC).", "a search of the pair's configurations, in all-electron Hartree–Fock in PySCF (2 atoms): 9,422 s on 32 vCPUs (AMD EPYC).", "all-electron runs of a free atom in PySCF, from each high-spin filling of its s and d orbitals: r²SCAN, LDA, PBE0, ωB97M-V, Hartree–Fock, MP2 and CCSD(T), 2 runs (1 atoms): 34 to 294 s each on 16 vCPUs (AMD EPYC).", "all-electron r²SCAN single points without spin in PySCF, of the pair and its atoms (2 atoms): 478 s on 16 vCPUs (AMD EPYC)."]}